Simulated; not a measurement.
{"formula": "MgRuSb", "space_group": "P4/nmm", "property": "relaxed structure and formation energy", "method": {"name": "r²SCAN", "program": "dft", "known_error": "On compounds other than oxides and halides in our tests, it missed measured formation enthalpies by 0.06 eV per atom and volumes by 1.6% on average. Its competing phases and elements may have used one too. Put on one zero, their energies agreed within 0.13 meV per atom in nine of ten, but about one magnetic run in fifty ended in another state."}, "notes": ["A learned potential took the relaxation's first steps, and DFT finished it. No distortion of lower symmetry was looked for, except any that an order of spins or orbitals brings, so the crystal may be unstable against one.", "The values with spin–orbit coupling rest on a further run, with no atom moved. All the others leave it out.", "The hull is built from a list of measured and predicted phases of these elements, in the same method. Most of those were relaxed by a learned potential and then loosely by DFT, which in a few left the potential's cell as it was.", "In our tests the cohesive energies of 22 transition metals missed by 0.4 eV per atom on average, and a compound carries its elements' errors in proportion.", "The states at the Fermi level are averaged over about 0.1 eV.", "The formation energy is relative to hcp Mg, hcp Ru and rhombohedral Sb.", "Our list of phases has no other structure of this formula, so none was compared."], "structure": {"origin_choice": 2, "cell": {"a": 4.357, "c": 6.179}, "sites": [["Mg", "2c", 0.25, 0.25, 0.278], ["Ru", "2a", 0.75, 0.25, 0], ["Sb", "2c", 0.25, 0.25, 0.7512]], "relaxed_in": "r²SCAN", "before_relaxation": {"source": "a calculated one from the Alexandria database", "space_group": "P4/nmm", "origin_choice": 2, "cell": {"a": 4.387, "c": 6.22}, "sites": [["Mg", "2c", 0.25, 0.25, 0.2782], ["Ru", "2a", 0.75, 0.25, 0], ["Sb", "2c", 0.25, 0.25, 0.7499]]}}, "values": {"formation_energy_eV_per_atom": -0.364, "energy_above_hull_meV_per_atom": 0, "cohesive_energy_eV_per_atom": 3.88, "band_gap_eV": 0.0, "states_at_fermi_level_per_eV_per_atom": 0.61, "unenhanced_sommerfeld_coefficient_mJ_per_K2_per_mol_of_atoms": 1.43, "density_g_per_cm3": 7.0, "volume_Å3_per_atom": 19.55, "magnetic_order": "none", "formation_energy_with_spin_orbit_eV_per_atom": -0.36, "band_gap_with_spin_orbit_eV": 0.0, "states_at_fermi_level_with_spin_orbit_per_eV_per_atom": 0.61, "dimensions_of_bonding": 3, "is_polar": false, "nearest_neighbours_Å": {"Ru–Sb": 2.67, "Mg–Ru": 2.77}, "neighbours": {"Mg": "4 Ru at 2.77 Å and 5 Sb (1 at 2.92 and 4 at 3.09 Å) [1 more Sb at 3.26 Å]", "Ru": "4 Sb at 2.67 Å, 4 Mg at 2.77 Å and 4 Ru at 3.08 Å", "Sb": "4 Ru at 2.67 Å and 5 Mg (1 at 2.92 and 4 at 3.09 Å) [1 more Mg at 3.26 Å]"}, "lowest_mixture_of_other_formulas": [{"formula": "Mg3Sb2", "space_group": "Ia-3", "share_of_atoms": 0.556, "formation_energy_eV_per_atom": -0.517, "structure_is_from": "the Materials Project"}, {"formula": "Ru", "share_of_atoms": 0.278}, {"formula": "RuSb2", "space_group": "Pnnm", "share_of_atoms": 0.167, "formation_energy_eV_per_atom": -0.286, "structure_is_from": "the Materials Project"}], "energy_above_that_mixture_meV_per_atom": -29}, "notes_on_the_results": {"notes": ["The Mg₃Sb₂ in the mixture lies 21 meV per atom below its usual form, which is in space group P-3m1 (COD 1539534).", "The relaxed crystal is itself among the listed phases, one from Alexandria.", "No lower state came from starting with parallel or opposed spins."]}, "run_times": {"relaxation_and_ground_state": ["The learned potential PET-MAD, first guess at the structure, which DFT may not use (6 atoms): 12 s on 4 vCPUs (AMD EPYC).", "r²SCAN single point, 10 runs: from 6 s (6 atoms, 256 k-points, light settings) to 19 s (12 atoms, 128 k-points, spin-polarised, light settings) on 4 vCPUs (AMD EPYC), summing to 1.9 min.", "r²SCAN single point (12 atoms, 128 k-points, spin-polarised, light settings): 8 s on 16 vCPUs (AMD EPYC).", "r²SCAN relaxation (6 atoms, 360 k-points, 6 steps): 15 s on 4 vCPUs (AMD EPYC).", "r²SCAN single point with band energies (6 atoms, 392 k-points, bands at 186 k-points): 13 s on 4 vCPUs (AMD EPYC).", "r²SCAN single point with density of states (6 atoms, 245 k-points, 1,960-point k-mesh for the density of states): 11 s on 4 vCPUs (AMD EPYC).", "r²SCAN+SOC single point with density of states (6 atoms, 245 k-points, 1,960-point k-mesh for the density of states): 18 s on 16 vCPUs (AMD EPYC).", "Together these used 18 vCPU-minutes."]}}